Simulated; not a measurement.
{"material": "amorphous Ge₄₉Ga₁₉Se₃₂", "family": "infrared chalcogenide glasses", "design": {"base": "Ge", "second": "Ga", "second_percent": 19, "third": "Se", "third_percent": 32, "fourth": null, "fourth_percent": 0}, "nominal_atomic_percent": {"Ga": 19.0, "Ge": 49.0, "Se": 32.0}, "method": "One cell of this glass, which learned potentials quenched from the melt and DFT then relaxed. One cell's values scatter about the glass's. The melts were cooled under a load, which was chosen to bring six trial glasses near their measured densities. So fast a quench leaves more disorder than a real glass has, and the composition may really crystallise or unmix. VASP then calculated the cells in r²SCAN+rVV10 at one k-point, without spin. A cell counts as relaxed if no force is over 0.15 eV/Å. A learned potential proposes how the ions follow a strain or a field, and directions in which it slides are pinned. That can leave one cell's modulus a fifth too high. The moduli are Voigt's averages, an upper bound. Neighbours are counted within 0.4 Å of the sum of their covalent radii but not across four-membered rings, and their means are over the atoms. The mean bond length averages each kind of bond's median. The formation energy is from the elements' crystals and molecules, whose runs had their own cutoff and k-meshes, with no correction. The electrons' responses are plain r²SCAN's. The spectrum is of independent electrons on a finer mesh, with the empty bands raised by HSE06's shift. Tauc's line is fitted where α is 100,000 to 400,000 per cm. The index is at 1550 nm, from that spectrum alone. The index leaves out the defects' absorption, below the Tauc gap or under 0.25 eV in r²SCAN. A nearly gapless cell's index can be a fifth from the others'.", "check_against_measurements": {"summary": "Against measurements on chalcogenide films and glasses, this method's mean error, and its root-mean-square error in a change, were: density 3% low and 4% (32 cases, and 1 with no value); Young's modulus 14% low and 20% (32 cases); index 7% high and 11% (18 cases); dielectric constant κ 4% high and 24% (8 cases, and 2 with no value); Tauc gap 22% low and 29% (27 cases). Over amorphous materials of all sorts, they were 1% high and 2% for 50 bond lengths, and 1% high and 13% for 53 coordination numbers. Between like materials the Tauc gap did no better than predicting no change. There were too few cases to judge dielectric constant κ. No formation energy or thermal conductivity was compared.", "properties": {"density": {"bar": "met", "least_change_taken_as_resolved": "10%"}, "Young's modulus": {"bar": "missed, with an error in a change of 20%, against a bar of 13% and 44% for predicting no change", "least_change_taken_as_resolved": "22%"}, "refractive index": {"bar": "missed, with an error in a change of 11%, against a bar of 3.5% and 22% for predicting no change", "least_change_taken_as_resolved": "13%"}, "mean bond length": {"bar": "missed, with an error in a change of 2.7% among films, against a bar of 2% and 22% for predicting no change", "least_change_taken_as_resolved": "4%"}, "mean coordination number": {"bar": "missed, with an error in a change of 13% (15% among films), against a bar of 10% and 69% for predicting no change", "least_change_taken_as_resolved": "17%"}}, "failed": {"Tauc gap, between like materials": "an error in a change of 29%, against a bar of 9% and 24% for predicting no change"}}, "atoms_in_the_cell": {"Ga": 18, "Ge": 47, "Se": 31}, "density_g_per_cm3": 5.136, "youngs_modulus_gpa": 68.089, "mean_coordination": 3.562, "mean_bond_length_angstrom": 2.476, "formation_energy_ev_per_atom": -0.16, "bulk_modulus_gpa": 45.029, "shear_modulus_gpa": 27.28, "failures": [], "structure_from_the_learned_potential": {"cubic_cell_side_angstrom": 13.254, "positions_angstrom": {"Ga": [[12.037, 9.947, 11.471], [2.854, 1.628, 11.215], [3.434, 8.321, 2.884], [12.312, 1.661, 10.805], [0.593, 10.167, 4.431], [12.239, 12.748, 1.115], [4.547, 8.812, 10.265], [7.426, 1.979, 3.963], [0.727, 12.559, 9.039], [10.009, 11.82, 9.248], [1.49, 7.254, 12.713], [4.53, 5.25, 5.022], [1.389, 3.951, 5.887], [8.28, 2.52, 0.0], [9.005, 8.505, 7.379], [13.052, 7.126, 2.632], [6.669, 11.784, 12.062], [2.625, 6.726, 8.189]], "Ge": [[3.956, 3.947, 0.556], [11.482, 13.087, 3.544], [9.882, 12.163, 5.227], [12.021, 6.801, 4.818], [3.931, 3.735, 3.081], [12.544, 4.939, 6.327], [12.923, 3.361, 2.26], [6.901, 2.024, 9.828], [9.629, 6.255, 4.35], [1.765, 2.785, 7.988], [1.659, 2.964, 3.687], [12.678, 5.902, 12.322], [7.814, 6.28, 9.781], [6.094, 4.482, 9.348], [9.516, 5.144, 2.178], [3.991, 1.982, 7.332], [5.405, 3.994, 6.958], [6.547, 11.771, 7.472], [4.872, 11.451, 2.324], [7.9, 0.72, 11.658], [8.91, 8.527, 3.855], [7.185, 8.813, 1.096], [4.034, 0.318, 5.431], [7.396, 2.926, 6.176], [7.573, 0.922, 7.662], [12.835, 4.113, 10.606], [11.861, 5.441, 1.345], [10.245, 0.187, 11.039], [6.58, 8.858, 4.694], [7.793, 6.274, 0.809], [9.729, 6.282, 8.215], [8.921, 5.933, 11.911], [2.102, 0.55, 3.845], [2.917, 12.807, 1.656], [6.962, 8.621, 10.069], [4.634, 1.201, 9.561], [10.09, 9.73, 5.584], [5.653, 11.406, 4.987], [11.111, 2.275, 3.503], [12.084, 5.52, 8.669], [3.742, 5.325, 9.882], [1.982, 3.692, 10.284], [9.017, 2.749, 2.317], [0.974, 11.273, 0.931], [4.588, 12.158, 8.945], [8.127, 10.33, 8.719], [9.025, 4.814, 6.281]], "Se": [[7.923, 9.607, 12.055], [6.801, 12.151, 1.159], [13.033, 1.339, 8.143], [3.872, 1.448, 0.142], [0.39, 7.303, 8.985], [12.872, 1.755, 0.452], [0.199, 12.574, 4.916], [12.243, 10.719, 9.117], [3.574, 8.865, 8.153], [10.911, 3.21, 5.866], [12.897, 9.605, 2.328], [4.401, 11.133, 11.166], [6.456, 4.269, 0.007], [4.106, 9.562, 0.995], [5.424, 7.022, 3.508], [2.416, 6.168, 5.804], [9.799, 3.743, 11.718], [9.967, 0.186, 7.337], [2.553, 11.912, 7.655], [9.602, 8.929, 1.664], [7.803, 12.639, 4.149], [6.859, 7.573, 6.68], [2.859, 9.642, 4.787], [10.703, 11.694, 12.74], [5.087, 1.565, 3.42], [1.113, 9.749, 12.228], [12.363, 8.969, 6.009], [1.004, 13.253, 11.327], [11.036, 7.547, 11.542], [3.786, 6.96, 11.764], [2.05, 6.607, 1.876]]}}, "structure_relaxed_by_dft": {"cubic_cell_side_angstrom": 13.202, "positions_angstrom": {"Ga": [[11.991, 9.894, 11.399], [2.834, 1.594, 11.129], [3.434, 8.242, 2.977], [12.268, 1.695, 11.348], [0.635, 10.1, 4.368], [12.217, 12.531, 1.164], [4.411, 8.776, 10.281], [7.443, 1.967, 3.932], [0.66, 12.598, 8.939], [10.003, 11.821, 9.258], [1.529, 7.225, 12.698], [4.543, 5.254, 5.012], [1.43, 3.996, 5.906], [8.213, 2.486, 13.198], [9.02, 8.486, 7.378], [12.95, 7.055, 2.61], [6.704, 11.686, 11.903], [2.553, 6.699, 8.189]], "Ge": [[3.878, 3.93, 0.523], [11.462, 13.06, 3.541], [9.882, 12.149, 5.234], [11.969, 6.738, 4.837], [3.922, 3.767, 3.063], [12.507, 4.91, 6.349], [12.894, 3.418, 2.278], [6.939, 2.016, 9.783], [9.558, 6.251, 4.301], [1.778, 2.745, 7.929], [1.672, 2.954, 3.717], [12.667, 5.916, 12.232], [7.744, 6.242, 9.686], [6.072, 4.437, 9.281], [9.41, 5.203, 2.087], [3.973, 1.921, 7.282], [5.365, 3.958, 6.914], [6.521, 11.665, 7.409], [4.897, 11.472, 2.315], [7.874, 0.688, 11.614], [8.895, 8.556, 3.885], [7.082, 8.965, 1.028], [4.125, 0.378, 5.316], [7.363, 2.861, 6.137], [7.543, 0.877, 7.647], [12.763, 4.038, 10.602], [11.767, 5.426, 1.257], [10.259, 0.206, 11.098], [6.566, 8.894, 4.685], [7.621, 6.296, 0.738], [9.642, 6.204, 8.136], [8.809, 5.88, 11.828], [2.131, 0.53, 3.81], [2.977, 12.844, 1.593], [6.792, 8.53, 9.88], [4.665, 1.178, 9.532], [10.103, 9.737, 5.587], [5.641, 11.409, 4.894], [11.079, 2.311, 3.463], [11.935, 5.361, 8.675], [3.734, 5.28, 9.83], [1.963, 3.657, 10.229], [8.976, 2.783, 2.285], [1.107, 11.18, 0.858], [4.586, 12.086, 8.875], [8.118, 10.322, 8.71], [8.963, 4.766, 6.194]], "Se": [[7.893, 9.485, 11.868], [6.89, 11.901, 1.097], [12.988, 1.39, 7.949], [3.986, 1.392, 0.077], [0.289, 7.131, 9.028], [13.071, 1.622, 0.601], [0.269, 12.506, 4.896], [12.196, 10.664, 9.053], [3.073, 8.989, 8.392], [10.877, 3.177, 5.826], [12.872, 9.54, 2.242], [4.392, 11.122, 11.14], [6.36, 4.207, 13.128], [3.984, 9.579, 1.102], [5.493, 6.996, 3.49], [2.437, 6.232, 5.768], [9.691, 3.701, 11.546], [9.941, 0.222, 7.354], [2.555, 11.996, 7.58], [9.509, 8.912, 1.663], [7.824, 12.61, 4.094], [6.703, 7.728, 6.752], [2.898, 9.601, 4.861], [10.622, 11.561, 12.743], [5.106, 1.616, 3.294], [1.135, 9.698, 12.09], [12.367, 8.929, 5.975], [0.993, 13.146, 11.265], [10.956, 7.572, 11.688], [3.818, 6.875, 11.793], [2.048, 6.547, 1.928]]}}, "run_times": ["melt and quench on a learned NEP in LAMMPS, and an anneal on PET-MAD-S 1.6, 6 runs (96 to 104 atoms): 1,112 to 1,477 s each on 4 vCPUs (AMD EPYC).", "r²SCAN+rVV10 relaxation in VASP, 6 runs (96 to 104 atoms): 338 to 1,076 s each on 16 vCPUs (AMD EPYC, Intel Xeon).", "r²SCAN response to a field in VASP, 2 runs (96 to 104 atoms): 1,739 to 1,759 s each on 16 vCPUs (AMD EPYC, Intel Xeon).", "r²SCAN+rVV10 force constants in VASP, 2 runs (96 to 104 atoms): 548 to 562 s each on 16 vCPUs (AMD EPYC).", "r²SCAN+rVV10 elastic constants in VASP, 6 runs (96 to 104 atoms): 544 to 1,408 s each on 16 vCPUs (AMD EPYC).", "HSE06 levels in VASP, 4 runs (96 to 104 atoms): 153 to 212 s each on 16 vCPUs (AMD EPYC).", "r²SCAN optical spectrum in VASP, 4 runs (96 to 104 atoms): 451 to 961 s each on 16 vCPUs (AMD EPYC, Intel Xeon).", "r²SCAN response to a field in VASP, with no result, 2 runs: 96 to 98 s each on 16 vCPUs (AMD EPYC, Intel Xeon)."]}